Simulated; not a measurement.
{"formula": "Pt2Sc2O7", "space_group": "Fd-3m", "property": "phonon spectrum", "method": {"name": "harmonic phonons by finite displacements in r²SCAN", "program": "The DFT code for the forces and phonopy 4.13 for the interpolation, with our own scripts for the force constants and sums", "known_error": "In our tests of r²SCAN on insulators without moments, the highest optical frequency at Γ, without any longitudinal shift, was typically 1.3% from the measured one (91 crystals) and the entropy at 298 K 1.2% (62), with nine in ten within about 6 and 4%, but one soft polar mode was 30% too low."}, "notes": ["The force constants are from frozen waves at 3 distinct wavevectors, on a superlattice that is at least 13 Å across.", "The LO–TO splitting is from Born charges and ε∞ found by perturbation theory with r²SCAN.", "The sums over the modes are given whether or not the crystal survives to each temperature, and leave out anharmonicity and thermal expansion.", "An instability between the calculated wavevectors could be missed, as could a weak one to a uniform strain.", "The Debye temperature is that of a Debye spectrum with the same mean frequency, and can lie far from the usual one, which rests on the sound waves.", "The dispersion's lines are in the reciprocal axes of the conventional cell, and run from Γ up to the wave that doubles the primitive cell. A point with * is interpolated, which is least sure for the lowest branches, and can make a real mode imaginary. At ζ = 0 the longitudinal modes have their shift for that direction.", "The values leave out spin–orbit coupling.", "The remaining notes are on the crystal's structure and ground state.", "In our tests on compounds of Rh, Ir, Pd, Pt or Au with oxygen or a halogen, the gap in r²SCAN was typically 30 to 50% narrower than HSE06's, which may itself be too wide."], "values": {"has_imaginary_modes": false, "highest_frequency_cm-1": 760, "optical_frequencies_at_gamma_cm-1": [144, 144, 144, 147, 147, 156, 156, 156, 186, 186, 186, 198, 198, 198, 249, 251, 251, 251, 263, 263, 268, 268, 268, 342, 342, 342, 370, 370, 370, 375, 375, 375, 406, 424, 424, 424, 427, 427, 427, 488, 488, 528, 534, 561, 561, 561, 579, 579, 579, 581, 581, 673, 673, 673, 698, 698, 698, 710, 710, 710, 747, 747, 747], "frequencies_at_zone_boundary_cm-1": {"X": [104, 104, 111, 111, 149, 149, 152, 152, 163, 163, 166, 166, 203, 203, 218, 218, 222, 222, 228, 228, 242, 242, 243, 243, 323, 323, 350, 350, 358, 358, 358, 358, 362, 362, 373, 373, 428, 428, 429, 429, 440, 440, 501, 501, 513, 513, 518, 518, 519, 519, 581, 581, 623, 623, 674, 674, 710, 710, 715, 715, 719, 719, 734, 734, 758, 758], "L": [106, 106, 109, 109, 146, 149, 155, 155, 165, 165, 165, 171, 171, 191, 205, 205, 234, 237, 237, 239, 240, 240, 262, 262, 272, 334, 338, 348, 351, 351, 364, 365, 365, 370, 370, 392, 395, 431, 431, 434, 434, 477, 500, 500, 512, 528, 528, 530, 530, 537, 555, 609, 609, 610, 672, 672, 697, 711, 712, 714, 714, 719, 719, 751, 751, 755]}, "dispersion_cm-1": {"(ζ, 0, 0)": {"ζ = 0": [0, 0, 0, 144, 144, 144, 147, 147, 156, 156, 183, 186, 186, 186, 198, 198, 204, 249, 251, 251, 256, 263, 263, 268, 268, 268, 342, 342, 343, 370, 370, 375, 375, 375, 406, 424, 424, 424, 427, 427, 427, 439, 488, 488, 528, 534, 561, 561, 561, 579, 579, 581, 581, 589, 673, 673, 698, 698, 698, 710, 710, 710, 727, 747, 747, 747], "ζ = 1/2*": [59, 59, 112, 146, 150, 150, 153, 155, 155, 159, 164, 164, 192, 197, 197, 199, 225, 239, 239, 243, 246, 257, 257, 261, 266, 299, 343, 348, 348, 361, 367, 367, 373, 373, 379, 408, 428, 428, 430, 435, 435, 439, 492, 497, 514, 521, 527, 541, 541, 559, 580, 580, 603, 614, 672, 672, 706, 706, 706, 714, 715, 715, 727, 744, 752, 752], "ζ = 1": [104, 104, 111, 111, 149, 149, 152, 152, 163, 163, 166, 166, 203, 203, 218, 218, 222, 222, 228, 228, 242, 242, 243, 243, 323, 323, 350, 350, 358, 358, 358, 358, 362, 362, 373, 373, 428, 428, 429, 429, 440, 440, 501, 501, 513, 513, 518, 518, 519, 519, 581, 581, 623, 623, 674, 674, 710, 710, 715, 715, 719, 719, 734, 734, 758, 758]}, "(ζ, ζ, 0)": {"ζ = 0": [0, 0, 0, 144, 144, 144, 147, 147, 156, 156, 183, 186, 186, 186, 198, 198, 204, 249, 251, 251, 256, 263, 263, 268, 268, 268, 342, 342, 343, 370, 370, 375, 375, 375, 406, 424, 424, 424, 427, 427, 427, 439, 488, 488, 528, 534, 561, 561, 561, 579, 579, 581, 581, 589, 673, 673, 698, 698, 698, 710, 710, 710, 727, 747, 747, 747], "ζ = 1/2*": [80, 91, 134, 136, 136, 140, 152, 153, 155, 161, 169, 180, 183, 193, 196, 205, 226, 228, 233, 245, 250, 253, 261, 271, 275, 322, 334, 341, 358, 358, 364, 365, 367, 368, 372, 394, 401, 431, 433, 439, 443, 455, 502, 504, 504, 517, 520, 520, 540, 550, 560, 605, 609, 611, 673, 673, 702, 711, 714, 715, 718, 718, 719, 744, 750, 758], "ζ = 1": [104, 104, 111, 111, 149, 149, 152, 152, 163, 163, 166, 166, 203, 203, 218, 218, 222, 222, 228, 228, 242, 242, 243, 243, 323, 323, 350, 350, 358, 358, 358, 358, 362, 362, 373, 373, 428, 428, 429, 429, 440, 440, 501, 501, 513, 513, 518, 518, 519, 519, 581, 581, 623, 623, 674, 674, 710, 710, 715, 715, 719, 719, 734, 734, 758, 758]}, "(ζ, ζ, ζ)": {"ζ = 0": [0, 0, 0, 144, 144, 144, 147, 147, 156, 156, 183, 186, 186, 186, 198, 198, 204, 249, 251, 251, 256, 263, 263, 268, 268, 268, 342, 342, 343, 370, 370, 375, 375, 375, 406, 424, 424, 424, 427, 427, 427, 439, 488, 488, 528, 534, 561, 561, 561, 579, 579, 581, 581, 589, 673, 673, 698, 698, 698, 710, 710, 710, 727, 747, 747, 747], "ζ = 1/4*": [56, 56, 95, 142, 142, 144, 156, 156, 162, 162, 173, 173, 174, 191, 198, 198, 228, 239, 239, 244, 255, 257, 257, 263, 263, 301, 334, 349, 349, 366, 367, 367, 371, 371, 382, 409, 414, 427, 427, 432, 432, 467, 495, 495, 522, 532, 533, 533, 556, 561, 561, 600, 600, 601, 672, 672, 698, 707, 707, 711, 715, 715, 720, 748, 748, 751], "ζ = 1/2": [106, 106, 109, 109, 146, 149, 155, 155, 165, 165, 165, 171, 171, 191, 205, 205, 234, 237, 237, 239, 240, 240, 262, 262, 272, 334, 338, 348, 351, 351, 364, 365, 365, 370, 370, 392, 395, 431, 431, 434, 434, 477, 500, 500, 512, 528, 528, 530, 530, 537, 555, 609, 609, 610, 672, 672, 697, 711, 712, 714, 714, 719, 719, 751, 751, 755]}}, "density_of_states": {"bin_width_cm-1": 40, "percent_of_modes": [0, 1, 3, 10, 8, 8, 7, 1, 7, 9, 7, 2, 7, 5, 3, 3, 3, 10, 5, 0]}, "mean_frequency_cm-1": 400, "mean_frequency_by_element_cm-1": {"Pt": 212, "Sc": 229, "O": 502}, "debye_temperature_of_the_mean_frequency_K": 767, "widest_gap_cm-1": 47, "branch_groups": [{"branches": 42, "range_cm-1": [0, 477], "kinetic_energy_percent": {"O": 46, "Sc": 28, "Pt": 26}}, {"branches": 12, "range_cm-1": [488, 624], "kinetic_energy_percent": {"O": 94}}, {"branches": 2, "range_cm-1": [671, 675], "kinetic_energy_percent": {"O": 94}}, {"branches": 10, "range_cm-1": [697, 760], "kinetic_energy_percent": {"O": 98}}], "zero_point_energy_meV_per_atom": 74.3, "vibrational_free_energy_meV_per_atom": {"50 K": 74, "100 K": 73, "200 K": 66, "298 K": 53, "600 K": -23, "1000 K": -179}, "vibrational_entropy_J_per_K_mol_atoms": {"50 K": 0.6, "100 K": 3.3, "200 K": 10.1, "298 K": 16.5, "600 K": 31.0, "1000 K": 43.0}, "isochoric_heat_capacity_J_per_K_mol_atoms": {"50 K": 1.8, "100 K": 6.3, "200 K": 13.8, "298 K": 18.1, "600 K": 22.8, "1000 K": 24.1}, "isochoric_specific_heat_at_298_K_J_per_g_K": 0.336, "mean_on_site_force_constant_N_per_m": {"Pt": 731, "Sc": 159, "O": 264}, "rms_displacement_along_one_axis_at_298_K_Å": {"Pt": 0.044, "Sc": 0.07, "O": 0.066}, "rms_displacement_along_one_axis_at_0_K_Å": {"Pt": 0.023, "Sc": 0.043, "O": 0.05}}, "structure": {"origin_choice": 2, "cell": {"a": 9.86}, "sites": [["Pt", "16c", 0, 0, 0], ["Sc", "16d", 0.5, 0.5, 0.5], ["O", "8b", 0.375, 0.375, 0.375], ["O", "48f", 0.3486, 0.125, 0.125]], "relaxed_in": "r²SCAN", "starting_structure": "a calculated one from the Materials Project"}, "ground_state": {"method": "r²SCAN", "program": "dft", "energy_above_hull_meV_per_atom": 0, "magnetic_order": "none"}, "notes_on_the_results": {"notes": ["The optical frequencies at Γ are without the shift of the longitudinal modes, which takes none above the highest.", "The zone's boundary is listed only where a wave doubles the cell. The softest mode there has 61% of its kinetic energy on Pt, 29% on O and 11% on Sc. O moves furthest."]}, "run_times": {"this_property": ["r²SCAN single point (22 atoms, 128 k-points): 17 s on 4 vCPUs (AMD EPYC).", "r²SCAN single point, 19 runs: from 21 s (22 atoms, 128 k-points) to 51 s (44 atoms, 64 k-points) on 16 vCPUs (AMD EPYC), summing to 11 min.", "r²SCAN DFPT permittivity and Born charges with their ground state (22 atoms, 4×4×4 k-mesh, further k-points of its own for the field's response): 15 s on 16 vCPUs (AMD EPYC).", "phonopy, phonon spectrum and thermal properties from given force constants (22 atoms): 9 s on 4 vCPUs (Intel Xeon).", "phonopy, phonon density of states from given force constants (22 atoms): 3 s on 4 vCPUs (AMD EPYC).", "phonopy, phonon dispersion from given force constants (22 atoms): 3 s on 4 vCPUs (Intel Xeon).", "Together these used 3.1 vCPU-hours."]}}